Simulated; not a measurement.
{"formula": "Tl3At2Br", "space_group": "Immm", "property": "refractive index and optical absorption", "method": {"name": "r²SCAN with spin–orbit coupling, by independent particles, with the shift that would give HSE06's gap without the coupling, and without excitons, local fields or phonons", "program": "dft", "known_error": "In our tests it missed 15 measured gaps of compounds of Tl, Pb or Bi by 0.4 eV on average, mostly too low, and eight refractive indices were 4% too high."}, "notes": ["Each transition is smeared by 0.1 eV, which limits how well an onset is placed.", "In our tests on five halides of Tl or Pb, HSE06's gap with the coupling was 0.4 to 1.0 eV narrower than the measured one.", "The remaining notes are on the crystal's structure and ground state.", "Nearly all the compounds of At from which the hull is built are copies of like elements' compounds, so a missing competing phase is likelier than usual.", "Spin–orbit coupling, left out unless a result names it, is strong in At. In our r²SCAN tests it raised four astatides' formation energies by 0.2 eV per At atom, lowered KAtF₄'s by as much, and narrowed the astatides' gaps by up to 0.9 eV.", "Without spin–orbit coupling, the gap in r²SCAN+rVV10 of a halide of Tl or Pb is typically about 10% too narrow.", "With spin–orbit coupling a gap in r²SCAN+rVV10 is usually too narrow, so it needn't be nearer the real one than the gap without."], "caution": "Some of these results are doubtful; see the notes after them.", "structure": {"cell": {"a": 4.906, "b": 6.928, "c": 14.55}, "sites": [["Tl", "2a", 0, 0, 0], ["Tl", "4i", 0, 0, 0.3496], ["At", "4j", 0.5, 0, 0.1735], ["Br", "2d", 0.5, 0, 0.5]], "relaxed_in": "r²SCAN+rVV10", "starting_structure": "a guess, made by putting other elements into another crystal's structure, with its cell estimated from like compounds, by learned potentials and a fit to DFT's volumes"}, "values": {"refractive_index_at_long_wavelengths": 2.71, "electronic_permittivity": 7.36, "refractive_index_at_589_nm": 3.34, "refractive_index_at_589_nm_by_polarisation": {"along a": 3.4, "along b": 3.36, "along c": 3.28}, "birefringence_at_long_wavelengths": 0.03, "birefringence_at_589_nm": 0.122, "abbe_number": null, "onset_of_direct_absorption_at_1_per_μm_eV": 1.66, "onset_above_band_gap_eV": 0.03, "onset_of_direct_absorption_at_10_per_μm_eV": 2.23, "direct_absorption_at_589_nm_per_μm": 7.5, "efficiency_of_an_ideal_solar_cell_0.5_μm_thick_by_direct_absorption_percent": 28.9}, "ground_state": {"method": "r²SCAN+rVV10", "program": "dft", "energy_above_hull_meV_per_atom": 32, "magnetic_order": "none"}, "notes_on_the_results": {"notes": ["Every transition is moved up by 0.23 eV, which without the coupling would make the least direct gap 2.20 eV, as in HSE06. The coupling narrows r²SCAN's least direct gap by 0.57 eV, to 1.39 eV, which the shift makes 1.63 eV. It narrows r²SCAN's band gap by 0.57 eV, and the same change turns the 2.20 eV in HSE06 into 1.63 eV.", "The polarisations' onsets lie close together: their spread, from where one reaches 1 per μm to where all do, is 0.01 eV.", "Up to 9 eV, the mean ε₂, smoothed by 0.1 eV, has peaks of 9.6 at 3.7 eV and 4.1 at 8.0 eV.", "Light of 589 nm lies above the direct gap, so the index there is the real part of a complex one, which we haven't tested and which can change fast with the wavelength. The mean index rises by 0.2395 from 656 to 486 nm, for an Abbe number of 9.8, which doesn't count, since the crystal absorbs at or near those wavelengths.", "Sunlight (AM1.5G) offers 24.6 mA/cm² above the band gap of 1.63 eV, of which a film 500 nm thick on a mirror, with no reflection at its front, absorbs 23.6. With only the radiative loss of a perfect absorber with that gap, a film's efficiency would be 28.9%.", "Without the coupling, by the same functional and shift, absorption would reach 1 per μm at 2.30 eV, which is 0.10 eV above its band gap of 2.20 eV; the index at 589 nm would be 2.78; a film's efficiency would be 15.5%."]}, "run_times": {"this_property": ["r²SCAN single point, 2 runs (6 atoms): 11 s (48 k-points) and 16 s (160 k-points) on 4 vCPUs (Intel Xeon).", "r²SCAN single point with band energies, 2 runs (6 atoms, 48 k-points): 10 s (bands at 10 k-points) and 18 s (bands at 42 k-points) on 4 vCPUs (Intel Xeon).", "HSE06 single point with band energies (6 atoms, 48 k-points, bands at 2 k-points): 18 s on 16 vCPUs (Intel Xeon).", "r²SCAN+SOC single point with band energies (6 atoms, 48 k-points, with a search for the band edges over many further k-points): 2.5 min on 16 vCPUs (Intel Xeon).", "r²SCAN+SOC single point with independent-particle optics (6 atoms, 48 k-points, 3,072-point k-mesh for the optics, 84 empty bands): 39 min on 16 vCPUs (Intel Xeon).", "r²SCAN single point with independent-particle optics (6 atoms, 48 k-points, 3,072-point k-mesh for the optics, 42 empty bands): 2.0 min on 16 vCPUs (Intel Xeon).", "r²SCAN single point with independent-particle optics (6 atoms, 64 k-points, 42 empty bands, k·p interpolation between the k-points): 5.0 min on 4 vCPUs (Intel Xeon).", "Together these used 12 vCPU-hours."]}}